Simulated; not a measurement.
{"formula": "Co2Pt", "space_group": "Immm", "property": "plasma frequency and Fermi velocity", "method": {"name": "r²SCAN", "program": "The DFT code and BoltzTraP2 26.3.1", "known_error": "In our tests on 28 metals, its plasma frequencies missed the measured ones by 13% in the median and were mostly too high, most of all in the magnets Fe and FeSn, at 1.7 and 2.6 times the measured."}, "notes": ["BoltzTraP2 interpolated the bands from 766 irreducible k-points. The sums over the Fermi surface are at 300 K, without spin–orbit coupling. The plasma frequency is Drude's, unscreened. All electrons are taken to have one mean free path λ, which isn't calculated. Correlations that make electrons heavier are left out.", "These are the figures of the magnetic order that is given, and can change much with that order.", "The remaining notes are on the crystal's structure and ground state.", "r²SCAN puts the magnetic metals Cr, Fe and Co too low in energy beside many of their compounds, so one that has been made can seem unstable, most of all where that element is among its competing phases.", "r²SCAN can give a metal moments that are too large, or that the real one lacks, and can choose the wrong order."], "values": {"plasma_frequency_eV": 6.55, "rms_fermi_velocity_1e5_m_per_s": 4.55, "resistivity_times_mean_free_path_1e-16_ohm_m2": 6.88, "lowest_plasma_frequency_eV": 6.13, "highest_plasma_frequency_eV": 7.0, "resistivity_times_mean_free_path_along_best_axis_1e-16_ohm_m2": 5.7, "resistivity_times_mean_free_path_along_worst_axis_1e-16_ohm_m2": 7.79, "spin_polarisation_of_current_percent": 39}, "structure": {"cell": {"a": 2.642, "b": 3.575, "c": 7.951}, "sites": [["Co", "4i", 0, 0, 0.3245], ["Pt", "2a", 0, 0, 0]], "relaxed_in": "r²SCAN", "starting_structure": "a calculated one from the Alexandria database"}, "ground_state": {"method": "r²SCAN", "program": "dft", "energy_above_hull_meV_per_atom": 71, "magnetic_order": "ferromagnetic"}, "notes_on_the_results": {"notes": ["The plasma frequency is 7.00 eV along a, 6.48 along c and 6.13 along b, with a root mean square of 6.55.", "The resistivity times λ is 5.70 × 10⁻¹⁶ Ω m² along a, 7.57 along c and 7.79 along b, with a harmonic mean of 6.88.", "The mean plasma frequency is 5.47 eV for the majority spin and 3.60 eV for the minority spin, which add in squares. In these sums the two spins have 0.14 and 0.85 states per eV and atom, with root-mean-square velocities of 10.2 and 2.70 × 10⁵ m/s. With one relaxation time, the current's spin polarisation is 39%, in favour of the majority spin.", "The remaining notes are on the crystal's structure and ground state.", "Another structure of this formula, one from Alexandria in space group Pnma, lies 31 meV per atom below the crystal."]}, "run_times": {"this_property": ["r²SCAN single point with band energies, 3 runs (3 atoms, 6,000 k-points, spin-polarised): from 25 s (bands at 322 k-points) to 41 s (bands at 766 k-points) on 16 vCPUs (Intel Xeon), summing to 91 s.", "BoltzTraP2, band interpolation and Boltzmann transport, 2 runs (3 atoms, 9 bands): 16 s (322 irreducible k-points) and 19 s (766 irreducible k-points) on 4 vCPUs (AMD EPYC).", "Together these used 27 vCPU-minutes."]}}